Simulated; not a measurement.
{"formula": "HoYSe2Br2", "space_group": "Pmm2", "property": "relaxed structure and formation energy", "method": {"name": "r²SCAN+rVV10", "program": "our DFT code", "known_error": "On layered crystals in our tests, it missed measured formation enthalpies by 0.08 eV per atom and volumes by 1.9% on average. Its competing phases and elements may have used any of our builds. Put on one zero, their energies agreed within 0.13 meV per atom in nine of ten, but about one magnetic run in fifty ended in another state."}, "notes": ["The hull is built from a list of measured and predicted phases of these elements, in the same method. Most of those were relaxed by a learned potential and then loosely by DFT, which in a few left the potential's cell as it was.", "A label such as Se1 counts that element's sites, in the structure's order.", "Our list of phases has no other structure of this formula, so none was compared.", "Ho is calculated as trivalent, with its 4f electrons held in the core, so their moment and levels are left out. Its PAW file is pslibrary's, regenerated with an added f projector that was set by agreement with VASP.", "Holding 4f in the core leaves false steps in formation energy from one lanthanide to the next. The energy above the hull mostly cancels these steps. A frozen 4f shell overstates the lanthanides' contraction. In our r²SCAN tests against measured cells, insulators' volumes were typically 2% too large with Pr or Nd and 1 to 2% too small with Dy to Tm, against 0.5% too large with Y, La or Lu.", "The gap in r²SCAN+rVV10 is usually too narrow, but the 4f levels that are left out, above all Pr's and Tb's, can really lie inside a wide gap, and make the real one narrower still."], "values": {"formation_energy_eV_per_atom": -2.172, "energy_above_hull_meV_per_atom": 0, "band_gap_eV": 2.68, "gap_is_direct": true, "least_direct_gap_eV": 2.68, "density_g_per_cm3": 5.22, "volume_Å3_per_atom": 30.33, "magnetic_order_without_4f_moments": "none", "dimensions_of_bonding": 2, "is_polar": true, "nearest_neighbours_Å": {"Ho–Br": 2.79, "Y–Br": 2.8, "Ho–Se": 2.82, "Y–Se": 2.82}, "neighbours": {"Ho": "2 Br at 2.79 Å and 4 Se (2 at 2.82 and 2 at 2.84 Å) [HoBr₂Se₄ octahedron, angles 86 to 94°]", "Y": "2 Br at 2.80 Å and 4 Se (2 at 2.82 and 2 at 2.86 Å) [YBr₂Se₄ octahedron, angles 85 to 94°]", "Se1": "2 Ho at 2.82 Å and 2 Y at 2.86 Å", "Se2": "2 Y at 2.82 Å and 2 Ho at 2.84 Å", "Br1": "2 Y at 2.80 Å (94° apart)", "Br2": "2 Ho at 2.79 Å (94° apart)"}, "lowest_mixture_of_other_formulas": [{"formula": "YSeBr", "space_group": "Pmmn", "share_of_atoms": 0.5, "formation_energy_eV_per_atom": -2.173, "structure_is_from": "Alexandria"}, {"formula": "HoSeBr", "space_group": "Pmmn", "share_of_atoms": 0.5, "formation_energy_eV_per_atom": -2.171, "structure_is_from": "Alexandria"}], "energy_above_that_mixture_meV_per_atom": 0}, "structure": {"cell": {"a": 4.089, "b": 5.609, "c": 7.934}, "sites": [["Ho", "1a", 0, 0, 0], ["Y", "1d", 0.5, 0.5, 0.2893], ["Se", "1b", 0, 0.5, 0.0371], ["Se", "1c", 0.5, 0, 0.2489], ["Br", "1b", 0, 0.5, 0.5313], ["Br", "1c", 0.5, 0, 0.7606]], "relaxed_in": "r²SCAN+rVV10", "before_relaxation": {"source": "a calculated one from the Open Quantum Materials Database", "space_group": "Pmm2", "cell": {"a": 4.103, "b": 5.624, "c": 8.682}, "sites": [["Ho", "1a", 0, 0, 0], ["Y", "1d", 0.5, 0.5, 0.2662], ["Se", "1b", 0, 0.5, 0.0335], ["Se", "1c", 0.5, 0, 0.2301], ["Br", "1b", 0, 0.5, 0.4893], ["Br", "1c", 0.5, 0, 0.7793]]}}, "notes_on_the_results": {"notes": ["DFT reaches this structure both by itself and after a learned potential has taken the relaxation's first steps. No distortion of lower symmetry was looked for, except any that an order of spins or orbitals brings, so the crystal may be unstable against one.", "Through its 4 Se and 2 Br, Ho shares edges with 2 Ho and 4 Y, and corners with 2 Ho (Ho–Se–Ho 168°). Through its 4 Se and 2 Br, Y shares edges with 4 Ho and 2 Y, and corners with 2 Y (Y–Se–Y 167°).", "The strongest bonds, judged by their lengths, form layers, and the shortest contact between those is Br–Br at 3.92 Å.", "The formation energy is relative to hcp Ho (taken without spin, though weak 5d moments would lower that metal by about 20 meV per atom in r²SCAN with 4f frozen), hcp Y (ferromagnetic in r²SCAN+rVV10, unlike the real metal; the moments lower that metal by about 40 meV per Y atom), trigonal Se and solid Br₂.", "No moments survive from a start with parallel spins.", "The band gap is direct, at Γ."]}, "run_times": {"relaxation_and_ground_state": ["The learned potential PET-OMat, first guess at the structure, which DFT may not use (6 atoms): 11 s on 4 vCPUs (AMD EPYC).", "Our DFT code, r²SCAN+rVV10 single point, 2 runs (6 atoms, 48 k-points, spin-polarised): 13 to 26 s each on 4 vCPUs (Intel Xeon).", "Our DFT code, r²SCAN+rVV10 relaxation, 4 runs (6 atoms): from 14 s (48 k-points, 2 steps) to 49 s (48 k-points, 9 steps) on 4 vCPUs (Intel Xeon), summing to 96 s.", "Our DFT code, r²SCAN+rVV10 relaxation (6 atoms, 210 k-points, 2 steps): 16 s on 16 vCPUs (Intel Xeon).", "Our DFT code, r²SCAN+rVV10 single point with band energies, 2 runs (6 atoms, 48 k-points): 12 s (bands at 15 k-points) and 27 s (bands at 87 k-points) on 4 vCPUs (Intel Xeon).", "Together these used 17 vCPU-minutes."]}}